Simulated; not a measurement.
{"formula": "Cu2CdSnSe2S2", "space_group": "C2", "property": "Seebeck coefficient against doping and temperature", "of": {"carriers": "electrons"}, "method": {"name": "Boltzmann equation at a constant relaxation time, on HSE06's bands with spin–orbit coupling, as our own script fitted them to its levels and r²SCAN's", "program": "The DFT code and BoltzTraP2 26.3.1", "known_error": "In our tests on five undoped semimetals at 300 K, it had the wrong sign in two, and missed the measured coefficients by 8 to 79 μV/K, while it gave another, Fe₂VAl, a false gap of about 1 eV. In later tests with the DFT code on ScAs and WSi₂, whose bands overlap by over 1 eV, it had the right signs, and missed their small coefficients by up to 7 μV/K. In our tests on 16 doped crystals with gaps under 1 eV in r²SCAN, it missed 66 measured coefficients by 20 μV/K in the median, and nine in ten by under 70."}, "notes": ["BoltzTraP2 interpolated the bands from 411 k-points that symmetry leaves distinct, and misses further points near the edges by about 3 meV.", "Each mass is that of one parabolic band with as many electrons and the same conductivity or Seebeck coefficient. Those are of the electrons alone, and count the undoped crystal's own among them.", "The values without an axis are for grains of all orientations side by side. In so low a symmetry the axes are the conductivity's principal ones, which are found anew at each doping and temperature.", "While one sign of carrier conducts, the coefficient depends on how the relaxation time changes with energy, and not on its length. The second set of values has scattering in proportion to the density of states, which in doped crystals missed measurements by more, nearly always falling short, and sometimes had the wrong sign.", "Doping only moves the Fermi level in the static crystal's bands, which is crude at 10²¹ per cm³. Phonon drag and polarons are left out, and whether the crystal can be so doped or so heated isn't calculated.", "The remaining notes are on the crystal's structure and ground state.", "r²SCAN puts Cu's and Ag's filled d levels too high, so such a compound's gap is typically 0.6 to 1.1 eV too narrow, and can close."], "caution": "Some of these results are doubtful; see the notes after them.", "structure": {"cell": {"a": 12.514, "b": 5.706, "c": 5.722, "beta": 116.73}, "sites": [["Cu", "4c", 0.2497, 0, 0.7203], ["Cd", "2a", 0, 0.992, 0], ["Sn", "2b", 0, 0.5105, 0.5], ["Se", "4c", 0.143, 0.2598, 0.8858], ["S", "4c", 0.1374, 0.7453, 0.3945]], "relaxed_in": "r²SCAN", "starting_structure": "a calculated one from the Open Quantum Materials Database"}, "values": {"net_doping_per_cm3": [1e+18, 1e+19, 1e+20, 1e+21], "seebeck_coefficient_microvolt_per_K": {"300 K": [-225, -80, -24, null], "600 K": [-318, -144, -50, null], "900 K": [-369, -195, -80, null]}, "seebeck_coefficient_with_scattering_by_density_of_states_microvolt_per_K": {"300 K": [-170, -42, -1, null], "600 K": [-255, -87, -2, null], "900 K": [-306, -127, -6, null]}, "seebeck_coefficient_by_axis_microvolt_per_K": {"best conducting": {"300 K": [-224, -79, -24, null], "600 K": [-317, -143, -49, null], "900 K": [-368, -194, -78, null]}, "second": {"300 K": [-226, -80, -24, null], "600 K": [-319, -145, -50, null], "900 K": [-369, -196, -81, null]}, "third": {"300 K": [-226, -80, -24, null], "600 K": [-319, -145, -50, null], "900 K": [-369, -196, -82, null]}}, "conductivity_over_relaxation_time_1e18_per_ohm_m_s": {"300 K": [0.21, 1.9, 11, null], "600 K": [0.19, 1.7, 11, null], "900 K": [0.17, 1.6, 10, null]}, "conductivity_over_relaxation_time_by_axis_1e18_per_ohm_m_s": {"best conducting": {"300 K": [0.24, 2.0, 12, null], "600 K": [0.21, 1.9, 12, null], "900 K": [0.19, 1.7, 11, null]}, "second": {"300 K": [0.2, 1.8, 11, null], "600 K": [0.18, 1.7, 11, null], "900 K": [0.17, 1.5, 10, null]}, "third": {"300 K": [0.2, 1.8, 11, null], "600 K": [0.18, 1.6, 10, null], "900 K": [0.16, 1.5, 10, null]}}, "undoped_seebeck_coefficient_microvolt_per_K": {"600 K": -464, "900 K": -293}, "undoped_seebeck_coefficient_with_scattering_by_density_of_states_microvolt_per_K": {"600 K": -690, "900 K": -450}, "undoped_seebeck_coefficient_by_axis_microvolt_per_K": {"best conducting": {"600 K": -484, "900 K": -317}, "second": {"600 K": -450, "900 K": -278}, "third": {"600 K": -455, "900 K": -280}}, "undoped_conductivity_over_relaxation_time_1e18_per_ohm_m_s": {"600 K": 0.0012, "900 K": 0.036}, "undoped_conductivity_over_relaxation_time_by_axis_1e18_per_ohm_m_s": {"best conducting": {"600 K": 0.0014, "900 K": 0.038}, "second": {"600 K": 0.0012, "900 K": 0.035}, "third": {"600 K": 0.0012, "900 K": 0.034}}, "undoped_carriers_of_each_sign_per_cm3": {"600 K": 5400000000000000.0, "900 K": 1.8e+17}, "fermi_level_above_the_conduction_band_bottom_eV": {"300 K": [0.01, 0.12, 0.44, null], "600 K": [-0.06, 0.1, 0.43, null], "900 K": [-0.14, 0.06, 0.41, null]}, "conductivity_mass_in_electron_masses": {"300 K": [0.13, 0.15, 0.25, null], "600 K": [0.15, 0.16, 0.26, null], "900 K": [0.17, 0.18, 0.27, null]}, "seebeck_mass_in_electron_masses": {"300 K": [0.12, 0.13, 0.17, null], "600 K": [0.13, 0.13, 0.18, null], "900 K": [0.14, 0.14, 0.2, null]}, "highest_power_factor_over_relaxation_time_1e10_W_per_m_K2_s": {"300 K": 1.3, "600 K": 3.6, "900 K": 7.5}, "doping_at_that_power_factor_per_cm3": {"300 K": 4e+18, "600 K": 1e+19, "900 K": 2e+20}, "seebeck_coefficient_at_that_power_factor_microvolt_per_K": {"300 K": -131, "600 K": -137, "900 K": -74}, "with_a_coefficient_of_at_least_100_microvolt_per_K": {"highest_power_factor_over_relaxation_time_1e10_W_per_m_K2_s": {"900 K": 6.6}, "doping_at_that_power_factor_per_cm3": {"900 K": 3e+19}, "seebeck_coefficient_at_that_power_factor_microvolt_per_K": {"900 K": -128}}, "gap_of_these_bands_eV": 0.83}, "ground_state": {"method": "r²SCAN", "program": "dft", "energy_above_hull_meV_per_atom": 16, "magnetic_order": "none"}, "notes_on_the_results": {"notes": ["The bands are r²SCAN's, corrected by a fit to HSE06's own levels at 52 k-points. Near the edges the fit misses a point that is left out of it by about 9 meV, on average.", "The bands have a gap of 0.83 eV, against a gap of 0.12 eV in r²SCAN with spin–orbit coupling. HSE06 was made self-consistent on a thin k-mesh, which can widen a narrow gap by about 0.05 eV.", "Within 0.3 eV of their bottom, the conduction bands have minima at Γ (one valley).", "The undoped crystal's own electrons and holes change the coefficient by 10 μV/K or more up to 10¹⁸ per cm³ at 900 K, and the second set's often at heavier doping and lower temperature too. Those values hang on the gap, and on giving electrons and holes the same relaxation time.", "The undoped values hang on the gap, and the coefficient above all on the assumption that electrons and holes have the same relaxation time. At 600 K they hold only for a perfect crystal, since a real one's defects can outnumber so few carriers. At 300 K the gap is too wide for the sums to give them.", "A null Seebeck coefficient at one doping is where the Fermi level would lie over 0.5 eV beyond the gap, which wasn't calculated.", "The highest power factor is sought among the dopings of 10¹⁷ to 10²¹ per cm³ that give the coefficient the carriers' own sign, and leave the Fermi level within 0.5 eV of the gap. At 900 K it is still rising at one of those limits. At 900 K its coefficient is under 100 μV/K in size, so the carriers' own conduction of heat would leave a poor thermoelectric."]}, "run_times": {"this_property": ["r²SCAN+SOC single point with band energies, 9 runs (8 atoms, 96 k-points): from 20 s (bands at 10 k-points) to 62 s (bands at 110 k-points) on 16 vCPUs (Intel Xeon), summing to 6.5 min.", "Gaussian-process model of a hybrid's correction to the bands, 4 runs: 3 to 4 s each on 4 vCPUs (AMD EPYC), summing to 13 s.", "HSE06+SOC single point with band energies, 3 runs (8 atoms, 3×3×3 k-mesh, light settings): from 2.8 min to 3.2 min (both of those: bands at 12 k-points) on 16 vCPUs (Intel Xeon), summing to 9.2 min.", "BoltzTraP2, band interpolation and Boltzmann transport (8 atoms, 10 bands, 411 irreducible k-points): 18 s on 4 vCPUs (AMD EPYC).", "BoltzTraP2, band interpolation and search for valleys (8 atoms, 10 bands, 411 irreducible k-points): 17 s on 4 vCPUs (AMD EPYC).", "Together these used 4.2 vCPU-hours."]}}